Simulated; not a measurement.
{"formula": "Sc2WO6", "space_group": "P4_2/mnm", "property": "point defect", "of": {"defect": "W on Sc's site"}, "method": {"name": "HSE06 supercell at one k-point, with the atoms held where r²SCAN left them after a search in PBEsol, and corrected for its size", "program": "VASP 6.6.1, with our DFT code for the band gap and the permittivities, and pydefect 0.10.1 for the correction"}, "notes": ["Each charge's spin was chosen at a k-point that splits degenerate levels, and in PBEsol unless another came close there, so a higher one may be the true one. Only the nearest neighbours are listed, so longer bonds may be left out.", "The remaining notes are on the crystal's structure and ground state.", "The gap in r²SCAN is typically 20 to 30% too narrow, by our tests.", "With spin–orbit coupling a gap in r²SCAN is usually too narrow, so it needn't be nearer the real one than the gap without."], "caution": "Some of these results are doubtful; see the notes after them.", "structure": {"cell": {"a": 4.755, "c": 9.333}, "sites": [["Sc", "4e", 0, 0, 0.3336], ["W", "2a", 0, 0, 0], ["O", "4f", 0.2875, 0.2875, 0], ["O", "8j", 0.3102, 0.3102, 0.347]], "relaxed_in": "r²SCAN", "starting_structure": "a calculated one from the Alexandria database"}, "values": {"host_band_gap_eV": 3.93, "stable_charges": null, "transition_levels": [{"charges": "+3/+2", "above_valence_band_eV": 3.0, "below_conduction_band_eV": 0.93}, {"charges": "+2/+1", "above_valence_band_eV": 3.07, "below_conduction_band_eV": 0.86}, {"charges": "+1/0", "above_valence_band_eV": 3.33, "below_conduction_band_eV": 0.6}, {"charges": "0/-1", "above_valence_band_eV": 3.39, "below_conduction_band_eV": 0.54}, {"charges": "-1/-2", "above_valence_band_eV": null, "below_conduction_band_eV": null}]}, "ground_state": {"method": "r²SCAN", "program": "our DFT code", "energy_above_hull_meV_per_atom": 9, "magnetic_order": "none"}, "notes_on_the_results": {"notes": ["Charges from +3 to −3 were calculated, in a supercell of 72 atoms whose images lie 9.5 Å apart. There, at one mean-value k-point, away from Γ, VASP relaxed 28 defect structures with PBEsol, and then, with r²SCAN, the best at each charge that the defect held. A relaxation stops, often at its first step in the second functional, once it is predicted to gain under 4 meV more in the first or 8 meV in the second, and that gain is counted. One that runs out of steps may have up to 50 meV left. The size correction (after Kumagai and Oba) uses a static permittivity of 34.", "VASP then ran HSE06 on seven of the defect's structures and on the perfect cell, with the atoms held. Those are the states that were stable in r²SCAN or might become so, with any other spin that lay lowest in PBEsol but that neither of the two could hold, and the hybrid hasn't tested any other charge. The valence-band top is the perfect cell's highest level, moved by r²SCAN's step from its k-point to the true top, and the gap of 3.9 eV is HSE06's by our DFT code. These values leave out spin–orbit coupling, which narrows the ground state's gap by 0.10 eV.", "The study in r²SCAN has these doubts. The energy at a charge of −3 turns on whether one of its orbitals shifts with a band edge from r²SCAN to HSE06, so neither that nor its levels are settled. At a charge of −2, but for the move of the conduction-band bottom to HSE06's, electrons are bound hardly more deeply than in the perfect crystal, if at all, and may lie on the host. So that charge isn't counted. Whether a charge more negative than −1 is stable isn't known, since that turns on an energy that this method can't give. The hybrid ran only on its structures, so a level beside a charge of −2 isn't settled here either.", "As the Fermi level rises through the gap, the defect's charge seems to go from +3 to +2, then +1, then 0, then −1, then −2. (+3/+2) lies 3.00 eV above the valence-band top and 0.93 eV below the conduction-band bottom. (+2/+1) lies 3.07 eV above the valence-band top and 0.86 eV below the conduction-band bottom. (+1/0) lies 3.33 eV above the valence-band top and 0.60 eV below the conduction-band bottom. (0/−1) lies 3.39 eV above the valence-band top and 0.54 eV below the conduction-band bottom. (−1/−2) isn't settled, and came out 3.85 eV above the valence-band top and 0.08 eV below the conduction-band bottom.", "Counting from the valence-band top, the study from r²SCAN's energies, in the same gap, has (+3/+1) at 3.04 eV; (+1/0) at 3.27 eV; (0/−1) at 3.28 eV; (−1/−2) at 3.59 eV; (−2/−3) at 3.67 eV. Not all of that study's levels are settled.", "At a charge of +3, it has 6 O at 1.85 to 1.98 Å, where Sc had 6 O at 2.10 Å. At a charge of +2, with one unpaired electron and 69% of the atoms' spin on one W, it has 6 O at 1.85 to 2.05 Å, where Sc had 6 O at 2.10 Å. At a charge of +1, with two unpaired electrons and 68% of the atoms' spin on one W, it has 6 O at 1.95 to 2.05 Å, where Sc had 6 O at 2.10 Å. At a charge of 0, with one unpaired electron and 51% of the atoms' spin on one W, it has 6 O at 1.97 to 2.11 Å, where Sc had 6 O at 2.10 Å. At a charge of −1, with two unpaired electrons and 48% of the atoms' spin on one W, it has 6 O at 2.00 to 2.11 Å, where Sc had 6 O at 2.10 Å.", "Where W has a partly filled d or f shell, its levels are less sure, since its structures and spins come from semilocal functionals, and a hybrid too can misplace such a shell. That near the conduction-band bottom, and at so high a charge, (−1/−2) may not lie in the gap at all, given the error of the correction for the cell's size.", "In r²SCAN another spin lay about as low at a charge of +1. The hybrid may not have been run with that spin, so such a charge may be more stable than it seems here.", "The charges +2 and 0 are stable by 0.03 eV at most, which is within this method's error, so they may not all be stable. In the study in r²SCAN, the last electron at a charge of −1 is bound hardly more deeply, if at all, than one that traps itself in the perfect crystal, which gains 0.53 eV with its self-interaction avoided. So it may belong or pass to the host, and that charge may not be stable. In such a compound of W, HSE06's gap may be too wide as well as too narrow, and the levels' depths err with it.", "The remaining notes are on the crystal's structure and ground state.", "The crystal lies 9 meV per atom above another structure of this formula, one built by analogy with a form of Sc₂TeO₆, in space group P321."], "on_the_method": {"known_error": "This sort of defect wasn't checked systematically, but donors' levels deeper than 0.1 eV were 0.3 eV from measured ones on average, and anion vacancies' 0.5 eV."}}, "run_times": {"this_property": ["Our DFT code, r²SCAN single point (18 atoms, 75 k-points): 6 s on 4 vCPUs (AMD EPYC).", "Our DFT code, HSE06 single point with band energies (18 atoms, 75 k-points, bands at 3 k-points): 92 s on 16 vCPUs (AMD EPYC).", "Our DFT code, r²SCAN single point with band energies (18 atoms, 108 k-points, bands at 4 k-points): 9 s on 4 vCPUs (AMD EPYC).", "Our DFT code, r²SCAN DFPT Γ-point phonons, permittivity and Born charges with their ground state (18 atoms, 64 k-points, further k-points of its own for the field's response): 36 s on 16 vCPUs (AMD EPYC).", "pydefect, finite-size charge corrections, 39 runs: 2 to 4 s each on 4 vCPUs, summing to 1.9 min.", "Its runs, timed or not, include those on the perfect crystal, and the semilocal search for the defect's structures."]}}